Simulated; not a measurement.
{"formula": "Cs2SO4", "space_group": "Pnma", "property": "a structure, formation energy and energy above competing phases from up to four learned potentials", "method": {"name": "a look by learned potentials, starting from the crystal as relaxed in r²SCAN", "program": "UPET 0.3.1; MACE 0.3.16; ASE 3.30", "run_in": "the learned potential PET-MAD", "as_run": ["Learned potentials relaxed the crystal again, with its symmetry kept, so the structure and all values here come from their relaxations and not from DFT's. They give no moments and no gap. This is PET-MAD's structure."], "in_general": "Up to four learned potentials, and not DFT, relax the crystal, its elements and its likeliest competing phases: PET-MAD 1.6 and PET-OMATPES, which learned r²SCAN, and PET-OMat and MACE-MPA-0, which learned PBE. The first that suits it gives the values. None has dispersion or tells magnetic orders apart. For nine in ten dense, nonmagnetic crystals, volume was within 1% of r²SCAN's, and energy above competing phases within 25 meV per atom. ASE relaxes each structure, and our own scripts compare their energies. A gas is taken as a solid, with a fixed correction to r²SCAN's gas in the potentials that learned that functional."}, "notes": ["potential | learned from | space group | volume (Å³ per atom) | formation energy (eV per atom) | height above the lowest mixture (meV per atom) | height above the formula's lowest other listed structure (meV per atom)", "Fixed settings of the potentials' relaxations of a crystal and its competing phases, unless a run says otherwise: BFGS moves the atoms and the cell together, in steps of up to 0.15 Å, until the forces are under 0.003 eV/Å or ten energies in a row lie within 0.04 meV per atom. It stops after 300 steps, or fewer in a cell of over 20 atoms, and has then settled only if its energy moved by under 2 meV per atom in the last fifth of those steps."], "values": {"volume_in_a_learned_potential_at_its_own_relaxed_structure_in_Å³_per_atom": 20.11, "formation_energy_in_a_learned_potential_at_its_own_relaxed_structures_in_eV_per_atom": -2.052, "energy_above_competing_phases_in_a_learned_potential_at_its_own_relaxed_structures_in_meV_per_atom": -214}, "structure": {"cell": {"a": 8.279, "b": 6.259, "c": 10.961}, "sites": [["Cs", "4c", 0.0122, 0.25, 0.1983], ["Cs", "4c", 0.3263, 0.25, 0.9086], ["S", "4c", 0.2588, 0.25, 0.5828], ["O", "4c", 0.2027, 0.25, 0.4537], ["O", "4c", 0.4376, 0.25, 0.5881], ["O", "8d", 0.1949, 0.0561, 0.6449]], "relaxed_in": "r²SCAN", "starting_structure": "a measured one from the Crystallography Open Database"}, "notes_on_the_results": {"notes": ["Learned potentials relaxed the crystal again, with its symmetry kept, so the structure and all values here come from their relaxations and not from DFT's. They give no moments and no gap. This is PET-MAD's structure.", "Relaxed Cs₂SO₄: space group Pnma, 28 atoms in the primitive cell, 20.11 Å³ per atom, 4.27 g/cm³", "{\"group\": \"Pnma\", \"cell\": {\"a\": 8.27, \"b\": 6.234, \"c\": 10.923}, \"sites\": [[\"Cs\", \"4c\", 0.0142, 0.25, 0.1983], [\"Cs\", \"4c\", 0.3263, 0.25, 0.9076], [\"S\", \"4c\", 0.2579, 0.25, 0.5829], [\"O\", \"4c\", 0.2045, 0.25, 0.4527], [\"O\", \"4c\", 0.4369, 0.25, 0.5907], [\"O\", \"8d\", 0.1927, 0.0551, 0.6444]]}", "Neighbours: Cs1 has 9 O at 3.05 to 3.36 Å. Cs2 has 11 O at 3.17 to 3.58 Å [2 more O at 4.30 Å]. S has 4 O (1 at 1.48 and 3 at 1.49 Å). O1 has 1 S at 1.49 Å and 5 Cs at 3.05 to 3.48 Å. O2 has 1 S at 1.48 Å and 5 Cs (2 at 3.22, 2 at 3.36 and 1 at 3.58 Å). O3 has 1 S at 1.49 Å and 5 Cs at 3.08 to 3.31 Å. The shortest Cs–S distance is 3.57 Å.", "PET-MAD | r²SCAN | Pnma | 20.11 | −2.052 | −214 | −33", "PET-OMATPES | r²SCAN | Pnma | 20.23 | −2.034 | −205 | −32", "PET-OMat | PBE | Pnma | 21.34 | −1.875 | −181 | −20", "MACE-MPA-0 | PBE | Pnma | 21.71 | −1.819 | −177 | −23", "Each potential's energies are on its own scale. It relaxed the elements too, and the listed phases that were likeliest to compete: 7 compounds of other formulas and one other structure of this formula. In PET-MAD the energy above these competing phases is −214 meV per atom, which is the height above the mixture.", "In PET-MAD, the lowest mixture is 61% Cs₆O(SO₄)₂ (structure by analogy, space group Fm-3m) and 39% Cs₂S₂O₇ (structure by analogy, space group P-1), by atoms. In PET-OMATPES, it is 53% Cs₃(SO₄)₂ (structure by analogy, space group C2/m), 35% Cs₆O(SO₄)₂ (structure by analogy, space group Fm-3m) and 12% Cs₂SO₃ (structure by analogy, space group P-3m1), by atoms. In PET-OMat and MACE-MPA-0, it is 53% Cs₃(SO₄)₂ (structure by analogy, space group R-3m, relaxed from C2/c), 35% Cs₆O(SO₄)₂ (structure by analogy, space group Fm-3m) and 12% Cs₂SO₃ (structure by analogy, space group P-3m1), by atoms. In each potential, the formula's lowest other listed structure is Cs₂SO₄ (structure by analogy, space group Cmcm).", "Relaxing the crystal took 17 steps in PET-MAD, 13 steps in PET-OMATPES (from PET-MAD's result), 23 steps in PET-OMat and 31 steps in MACE-MPA-0."]}, "run_times": {"this_calculation": ["The learned potentials MACE-MPA-0, PET-MAD, PET-OMat and PET-OMATPES, relaxation in each, 14 runs: from 17 s (4 atoms) to 1.9 min (32 atoms) on 4 vCPUs, summing to 8.9 min."]}}